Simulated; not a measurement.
{"formula": "FeCoP", "space_group": "P-62m", "property": "Bader charges", "method": {"name": "r²SCAN, with Bader's analysis of the density", "program": "our DFT code", "known_error": "In our tests on over 100 crystals, our DFT code's and VASP's mean charges of an element differed by 0.01 e in the median, and by about 0.3 e at most, in perchlorates, where our DFT code's match a calculation with all the electrons."}, "notes": ["A Bader charge is not an oxidation state: in a salt it's usually smaller, and in an alloy it also counts how the atoms share the space.", "Our own script averages the atoms' charges, and gives any maximum of the density on a bond between two like atoms of a non-metal or metalloid to those atoms.", "Electrons between the atoms, as in an electride, count as an atom's unless the density has a maximum there.", "The remaining notes are on the crystal's structure and ground state.", "r²SCAN puts the magnetic metals Cr, Fe and Co too low in energy beside many of their compounds, so one that has been made can seem unstable, most of all where that element is among its competing phases.", "r²SCAN can give a metal moments that are too large, or that the real one lacks, and can choose the wrong order."], "caution": "The crystal's structure or ground state is in some doubt; see the notes after the results.", "structure": {"cell": {"a": 5.699, "c": 3.44}, "sites": [["Fe", "3f", 0.4004, 0, 0], ["Co", "3g", 0.742, 0, 0.5], ["P", "1a", 0, 0, 0], ["P", "2d", "1/3", "2/3", 0.5]], "relaxed_in": "r²SCAN", "starting_structure": "a calculated one from the Open Quantum Materials Database"}, "values": {"mean_charges_e": {"Fe": 0.62, "Co": 0.03, "P": -0.65}, "mean_basin_volumes_Å3": {"Fe": 9.6, "Co": 9.8, "P": 12.9}}, "ground_state": {"method": "r²SCAN", "program": "our DFT code", "energy_above_hull_meV_per_atom": 15, "magnetic_order": "ferromagnetic", "kind_of_order_is_decided_in_this_method": false}, "notes_on_the_results": {"notes": ["The remaining notes are on the crystal's structure and ground state.", "The crystal lies 15 meV per atom above another structure of this formula, one from the Materials Project in space group Pnma.", "The magnetic order is undecided, since the lowest states are too close to rank with confidence."]}, "run_times": {"this_property": ["Our DFT code, r²SCAN single point with Bader charges (9 atoms, 1,296 k-points, spin-polarised): 2.4 min on 4 vCPUs (AMD EPYC)."]}}